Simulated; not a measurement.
{"formula": "Ba2Au3Ga4Sb", "space_group": "P-4m2", "property": "optical response and colour of a metal", "method": {"name": "r²SCAN", "program": "dft", "known_error": "In our tests on 21 metals, its reflectance near 633 nm missed the measured one by 4 percentage points in the median, but by 19 to 28 in copper, TiN and AuAl₂, and in an earlier test by 38 in VN."}, "notes": ["The spectrum is that of independent particles, without local fields or spin–orbit coupling. The free electrons' damping isn't calculated, but taken as 0.1 eV. The transitions between bands are smeared by 0.1 eV, and their lifetimes, which would smooth peaks and dips, are left out.", "A reflectance is a flat surface's at normal incidence, and the colour is that of its mirror reflection in daylight. They and ε are means over polarisations. The film is free-standing and has that mean ε, and the sunlight is AM1.5G. The sphere is far smaller than the wavelength, and a value for a range is a mean over photon energy.", "r²SCAN puts the filled d bands of Au too high, so any transitions from them begin too low, in a true metal by some tenths of an eV.", "The lowest plasmon is taken as the first energy at which ε₁ rises through zero with an ε₂ under 2, or under 5 if that zero is sharp. The strongest peak of energy loss can lie far higher. Over 8 eV ε₁ often grazes zero, so the plasmon can be many eV wide, and another zero could have counted. Its energy hasn't been tested against measurement."], "values": {"unscreened_plasma_energy_of_free_electrons_eV": 3.47, "least_unscreened_plasma_energy_over_polarisations_eV": 1.85, "polarisation_of_plasmon_and_onset": "across c", "lowest_plasmon_eV": 11.46, "interband_onset_eV": null, "reflectance_percent": {"450 nm": 54, "550 nm": 57, "633 nm": 55, "650 nm": 55}, "permittivity_at_633_nm": {"ε1": -2.7, "ε2": 19}, "interband_ε2": {"0.5 eV": 68, "0.75 eV": 60, "1 eV": 46, "1.25 eV": 32, "1.5 eV": 24, "2 eV": 19, "3 eV": 13, "5 eV": 5.4}, "plasmonic_quality_−ε1/ε2_at_633_nm": 0.14, "colour_CIELAB": {"L*": 79, "a*": 0, "b*": 2, "C*": 2}, "sunlight_absorbed_by_an_opaque_piece_percent": 39, "daylight_through_a_10_nm_film_percent": 25, "width_of_hyperbolic_range_eV": 0.0, "absorption_of_a_small_sphere_in_water_um2_per_um3": {"400 to 700 nm": 17, "700 to 1350 nm": 5.2}, "mean_interband_ε2_from_800_to_2500_nm": 45}, "structure": {"cell": {"a": 4.661, "c": 10.899}, "sites": [["Ba", "2g", 0, 0.5, 0.2564], ["Au", "1a", 0, 0, 0], ["Au", "2g", 0, 0.5, 0.6172], ["Ga", "1c", 0.5, 0.5, 0.5], ["Ga", "1d", 0, 0, 0.5], ["Ga", "2g", 0, 0.5, 0.8566], ["Sb", "1b", 0.5, 0.5, 0]], "relaxed_in": "r²SCAN", "starting_structure": "a calculated one from the Alexandria database"}, "ground_state": {"method": "r²SCAN", "program": "dft", "energy_above_hull_meV_per_atom": 67, "magnetic_order": "none"}, "notes_on_the_results": {"notes": ["The free electrons' plasma energy is 3.47 eV (4.0 across c and 1.8 along c). The plasmon is given for light polarised across c, where the crystal conducts best. With the transitions between bands, the lowest plasmon lies at 11.46 eV, where that polarisation's ε₁ rises through zero and ε₂, with the free electrons' part, is 1.0.", "For light polarised across c, the ε₂ of the transitions between bands is already over 1 at 0.3 eV, the lowest energy that is looked at, so no onset is given. A clear window, in which it stays under 1 just above the plasmon, is looked for only where the plasmon lies under 5 eV.", "At 633 nm, by axis, ε is −5.2 + 21i across c and 2.5 + 16i along c. Depending on the polarisation, it reflects 59% across c and 47% along c, a contrast of 13 points by the unrounded values.", "The absorption of a small sphere of it in water has no strong, clear peak between 0.5 and 5 eV, but rises to 85 μm² per μm³ by 5 eV. The sphere's plasmon needs ε₁ near −3.5 and a small ε₂.", "From 0.3 eV, the lowest energy that is looked at, to 0.94 eV, ε₁ is negative for one polarisation and positive for another, and that is the widest of several such stretches. But to count as hyperbolic it has to be larger in size than ε₂ in both, and no such range is 0.05 eV wide. Within that stretch it comes nearest at 0.45 eV, where ε is −37 + 100i across c and 21 + 53i along c."]}, "run_times": {"this_property": ["r²SCAN single point with independent-particle optics (10 atoms, 256 k-points, 128-point k-mesh for the optics, 151 bands, k·p interpolation between the k-points): 3.7 min on 4 vCPUs (Intel Xeon)."]}}